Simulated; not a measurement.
{"formula": "La2Al", "space_group": "Pnma", "property": "electric field gradients and quadrupole couplings", "method": {"name": "r²SCAN", "program": "dft", "known_error": "In our tests on 74 crystals, 83 quadrupole couplings of various elements lay typically 10% from the measured ones, and within 25% four times in five, though small ones can be far off."}, "notes": ["The gradients are for atoms at rest. Vzz is the tensor's principal value of largest size. A coupling is the size of eQVzz/h, for the isotope's tabulated quadrupole moment Q (Stone, IAEA, INDC(NDS)-0833, 2021). A site's number counts its element's sites in the structure's order."], "caution": "Some of these results are doubtful; see the notes after them.", "values": {"sites": {"La1": {"Vzz_1e21_V_per_m2": 8.66, "asymmetry": 0.65, "isotope": "139La", "quadrupole_coupling_size_MHz": 43.1, "highest_NQR_line_MHz": 8.83}, "La2": {"Vzz_1e21_V_per_m2": -5.84, "asymmetry": 0.17, "isotope": "139La", "quadrupole_coupling_size_MHz": 29.1, "highest_NQR_line_MHz": 6.21}, "Al": {"Vzz_1e21_V_per_m2": -0.77, "asymmetry": 0.73, "Vzz_axis": "along b", "isotope": "27Al", "quadrupole_coupling_size_MHz": 2.72, "highest_NQR_line_MHz": 0.754}}}, "structure": {"cell": {"a": 6.887, "b": 5.393, "c": 9.941}, "sites": [["La", "4c", 0.0037, 0.25, 0.1952], ["La", "4c", 0.2118, 0.25, 0.581], ["Al", "4c", 0.2242, 0.25, 0.9019]], "relaxed_in": "r²SCAN", "starting_structure": "a calculated one from the Alexandria database"}, "ground_state": {"method": "r²SCAN", "program": "dft", "energy_above_hull_meV_per_atom": 16, "magnetic_order": "none"}, "notes_on_the_results": {"notes": ["By Löwdin's projections, Al's p orbital along the axis of Vzz holds 0.79 electrons, and the two across it 0.76 each on average. These counts move charge from anions to cations, so they compare only between sites with like neighbours, and to about 0.03 electron. In our tests an imbalance of under 0.2 electron followed the gradient poorly.", "At La1 and La2, a coarser mesh of k-points may change the gradient by up to a quarter, or by 0.04 × 10²¹ V/m² where it is small.", "The remaining notes are on the crystal's structure and ground state.", "An estimate puts this formula's other structure higher. It rests on a stored DFT result in the DFT code's r²SCAN+rVV10, shifted by a fit to the scale of the DFT code's r²SCAN. Only the shift depends on a structure that a learned potential relaxed."]}, "run_times": {"this_property": ["r²SCAN single point with electric field gradients, 2 runs (12 atoms): 9 s (240 k-points) and 28 s (504 k-points) on 16 vCPUs.", "r²SCAN single point (12 atoms, 240 k-points): 8 s on 16 vCPUs (AMD EPYC).", "Together these used 12 vCPU-minutes."]}}